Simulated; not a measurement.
{"step": "Ti(NH)I* + H* → Ti(NH)* + HI*", "face": "TiN(100)", "about": "Part of a network of reactions for the thermal atomic layer deposition of TiN on itself. The slab was cut from the crystal at rev-vdW-DF2's lattice (a = 4.230 Å), and is 6.4 Å thick, with its lowest 50% of atoms held and N and Ti outermost. In rev-vdW-DF2 it had the lowest surface energy of 6 endings with the film's own formula, of 6 low-index faces that aren't polar, each in its smallest cell. In rev-vdW-DF2's tests of this slab with Cl, CO and an adatom, a finer k-mesh than the energies' moved an energy of adsorption by up to 0.03 eV (1.4%), a wider cell (where the site was the same) by 0.010 eV (0.5%), and more held layers by 0.12 eV (6.2%), where the percentages are of those energies' mean size. Its low work function can bring the program's warning of density in the vacuum, but 7.5 Å more vacuum moved the energies of NH₃, NH₂ and Br by under 0.001 eV (0.1% of their binding). Vibrations are taken on a rigid slab, so by the reduced mass the stretch of a bond to one of its N, other than H's, can be a quarter or more too low.", "method": "Plane-wave PAW DFT in our DFT code. rev-vdW-DF2 made the structures and vibrations, from starts that learned potentials proposed, and r²SCAN+rVV10, optB88-vdW and RPBE are single points on those structures. optB88-vdW is close kin to rev-vdW-DF2, so their agreement shows little, and RPBE has no dispersion, so it binds large fragments too weakly. A star marks what is adsorbed. Each fragment is alone in its cell on a clean face, where a film that grows is crowded and rough. Energies are electronic, with no zero-point energy unless they say so. The slab is Ti48N48, with its lowest 48 atoms held, in a cell of 1.07 nm² by 22.5 Å, with a dipole correction. Its k-mesh is 2×2 shifted for structures and 3×3 for energies, which are extrapolated from a Gaussian smearing of 0.2 eV. Each energy had a search for lower electronic states. rev-vdW-DF2's also tested for a magnet, and the other methods have spin only where it found one. Wavenumbers are with the slab held still, so by the reduced mass the stretch of a bond to one of its atoms is too low, by up to about half where that atom is much the lighter. Reactants and products are each at their lowest found, and apart, from runs that aren't among those timed here. Atoms count as bonded within 1.22 times the sum of their covalent radii plus 0.1 Å, and hollows of different stacking aren't told apart.", "search": "The learned potential PET-MAD began 36 scans and 80 guesses with the bonds half made, and refined the lowest. DFT tried 1 of the lowest paths, and a lower one may exist. Moves between sites and conformers are taken to be faster than the step. One calculator jumped between all these structures, which is the likely cause of any warning on its trajectory's energy.", "known_errors": ["Against 15 barriers of small molecules on Ru, Rh, Ir and NiAl, derived from measurements (three are those of functionals that match molecular beams, one of them RPBE), the mean absolute error was 0.41 eV (46% of the mean size) in rev-vdW-DF2, 0.50 (55%) in r²SCAN+rVV10, 0.35 (39%) in optB88-vdW and 0.16 (18%) in RPBE. On average rev-vdW-DF2 put the 7 from the gas 0.56 eV (77%) too low, the 5 splittings on the surface 0.29 eV (31%) too low and the 3 recombinations 0.28 eV (22%) too high. In rev-vdW-DF2, 29 differences between them of over 0.2 eV (0.87 on average) were 58% off, and 86% had the right sign. So rev-vdW-DF2 missed our pass mark (0.2 eV and 25%, with differences under 50% off and 85% right in sign). RPBE met it. Trends between faces are barely tested. No measured case had a halogen, a precursor or a large ligand, or was on Mo or a silicide.", "In all 26 whole reactions that were checked against tabulated enthalpies (of metal halides, carbonyls and RuO₄), all four methods put the way from the gaseous precursor to the film too far uphill, by a mean 1.6 to 1.9 eV a molecule (47% to 57% of the mean size). Their spread doesn't show this error, and how it's shared among the steps is unknown.", "A random 162 steps were searched again on PET-MAD alone, about three times as hard and from another seed. In rev-vdW-DF2 its top was over 0.1 eV lower (about 14% of a typical barrier) in 24, and that much higher in 11. Only 10 of the lower ones were converged saddles that lead to the products, and those were at most 0.5 eV lower.", "As a test of the program alone, VASP made r²SCAN+rVV10 single points on the same structures for 1099 steps of smaller fragments without spin. Its barriers differed from our DFT code's by a mean 0.004 eV (0.6% of their mean size), and by at most 0.03."], "outcome": "On the lowest proposed path DFT found no saddle, and its products relaxed straight back to the reactants. The path may rise further, so the barrier is a lower bound for it. The top is no stationary point: DFT relaxed it with its reacting coordinates held where PET-MAD's path was highest, and with springs on any other bond within the adsorbate that was about to part.", "top_above_the_reactants_eV": {"rev-vdW-DF2": 2.28, "r²SCAN+rVV10": 2.68, "optB88-vdW": 2.42, "RPBE": 2.44, "range": "0.40 eV, 16% of their mean size (0.40 eV without RPBE)"}, "reaction_energy_eV": {"rev-vdW-DF2": 2.52, "r²SCAN+rVV10": 3.03, "optB88-vdW": 2.63, "RPBE": 2.58, "range": "0.51 eV, 19% of their mean size (0.51 eV without RPBE)", "signs": "agree"}, "rates": {"about": "By transition-state theory, at kT/h over the highest in free energy of the top and the two sides, with no tunnelling, diffusion or count of equivalent paths. Where two fragments meet, a constant is per site, and is to be multiplied by both coverages. The adsorbate's atoms vibrate harmonically on a rigid slab, with imaginary modes and those under 50 cm⁻¹ raised to that, which understates the entropy of what is loosely bound.", "°C": [200, 300, 400], "forward": {"rev-vdW-DF2_zero_point_change_to_the_top_eV": -0.05, "rev-vdW-DF2_prefactor_over_the_top_at_300_°C_per_s": "4.5e+12", "log10_rate_constant_per_s": {"rev-vdW-DF2": [-12.7, -7.9, -4.5], "r²SCAN+rVV10": [-18.2, -12.4, -8.4], "optB88-vdW": [-13.8, -8.8, -5.3], "RPBE": [-13.3, -8.4, -5.2], "range": [5.5, 4.5, 3.9], "range_without_RPBE": [5.5, 4.5, 3.9]}}, "backward": {"rev-vdW-DF2_zero_point_change_to_the_top_eV": -0.03, "rev-vdW-DF2_prefactor_over_the_top_at_300_°C_per_s": "4.3e+11", "log10_rate_constant_per_s": {"rev-vdW-DF2": [13.0, 13.1, 13.1], "r²SCAN+rVV10": [13.0, 13.1, 13.1], "optB88-vdW": [13.0, 13.1, 13.1], "RPBE": [13.0, 13.1, 12.9], "range": [0.0, 0.0, 0.2], "range_without_RPBE": [0.0, 0.0, 0.0]}}}, "in_rev-vdW-DF2": {"apart": {"Ti(NH)I*": "Ti to 1 N and 4 Ti; I to 1 Ti; N to 1 Ti", "H*": "H to 1 Ti", "Ti(NH)*": "Ti to 1 N and 4 Ti; N to 1 Ti", "HI*": "I to 1 Ti"}, "along_the_path": {"before": {"eV_against_the_top_on_the_structures_mesh": -1.81, "parting_Ti1–I2_Å": 2.71, "forming_I2–H5_Å": 2.74, "bonded": "Ti to 1 N and 4 Ti; I to 1 Ti; N to 1 Ti; H to 1 N"}, "top": {"eV_against_the_top_on_the_structures_mesh": 0.0, "parting_Ti1–I2_Å": 4.78, "forming_I2–H5_Å": 1.72, "bonded": "Ti to 1 N and 4 Ti; I to 1 Ti; N to 1 Ti"}}, "at_the_top": {"bonds_to_the_slab_Å": {"Ti1–N(s)": [1.92], "Ti1–Ti(s)": [2.8, 2.99, 3.0, 3.11], "I2–Ti(s)": [3.19], "N3–Ti(s)": [2.08]}, "own_bonds_Å": {"Ti1–N3": 1.79, "N3–H4": 1.02, "I2–H5": 1.72}, "bader_charge_e": -0.07, "bader_charges_e": {"Ti1": 1.08, "I2": -0.4, "N3": -1.33, "H4": 0.38, "H5": 0.2}, "work_function_eV": {"clean": 3.17, "with_it": 3.61}, "d_band_centre_of_the_bonded_atoms_when_clean_eV": 0.79, "largest_move_of_a_slab_atom_Å": 0.19, "wavenumbers_cm-1": "89i 43i 34i 84 138 176 284 297 326 477 521 551 762 968 3420", "structure_Å": "Ti1 0.00 0.00 1.95; I2 -4.68 0.25 2.90; N3 1.75 0.34 2.09; H4 2.60 0.42 2.66; H5 -4.45 -0.49 1.36; Ti(s) 0.29 -2.19 -0.08; Ti(s) -0.58 2.12 -0.08; Ti(s) 1.99 0.41 0.02; Ti(s) -2.25 -0.46 -0.14; N(s) -0.14 -0.04 0.04; Ti(s) -4.73 1.28 -0.13"}}, "notes": ["In rev-vdW-DF2, r²SCAN+rVV10, optB88-vdW, RPBE the top lies below the reactants or the products, so the barrier is only the rise to the higher of those."], "run_times": ["a search for a fragment's poses with the learned potential PET-MAD (100 atoms): 364 s on 16 vCPUs (AMD EPYC).", "a search for a step's saddles with the learned potential PET-MAD (101 atoms): 2,482 s on 16 vCPUs (Intel Xeon).", "rev-vdW-DF2 search for a saddle and its ends in our DFT code, with the learned potential PET-MAD choosing the steps (101 atoms): 777 s on 16 vCPUs (AMD EPYC).", "rev-vdW-DF2 relaxation of a slab in our DFT code (96 atoms): 72 s on 16 vCPUs (Intel Xeon).", "rev-vdW-DF2 single point on a slab in our DFT code, with a search for lower electronic states, 3 runs (96 to 101 atoms): 50 to 317 s each on 16 vCPUs (AMD EPYC, Intel Xeon).", "r²SCAN+rVV10 single point on a slab in our DFT code, with a search for lower electronic states, 2 runs (96 to 101 atoms): 131 to 138 s each on 16 vCPUs (AMD EPYC).", "optB88-vdW single point on a slab in our DFT code, with a search for lower electronic states, 2 runs (96 to 101 atoms): 88 to 105 s each on 16 vCPUs (Intel Xeon).", "RPBE single point on a slab in our DFT code, with a search for lower electronic states, 2 runs (96 to 101 atoms): 47 to 131 s each on 16 vCPUs (Intel Xeon).", "rev-vdW-DF2 force constants of an adsorbate by finite differences in our DFT code (101 atoms): 450 s on 16 vCPUs (AMD EPYC)."]}